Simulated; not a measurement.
{"formula": "MoFe3", "space_group": "P4/mmm", "property": "band gap", "method": {"name": "HSE06, without phonons or spin–orbit coupling", "program": "dft", "known_error": "In our tests HSE06 closed several narrow gaps, of up to 0.3 eV, and an optical one of 0.75 eV. A zero can also be false where the real crystal has a lower symmetry."}, "notes": ["The remaining notes are on the crystal's structure and ground state.", "r²SCAN puts the magnetic metals Cr, Fe and Co too low in energy beside many of their compounds, so one that has been made can seem unstable, most of all where that element is among its competing phases.", "r²SCAN can give a metal moments that are too large, or that the real one lacks, and can choose the wrong order."], "structure": {"cell": {"a": 2.902, "c": 5.988}, "sites": [["Mo", "1a", 0, 0, 0], ["Fe", "1b", 0, 0, 0.5], ["Fe", "2h", 0.5, 0.5, 0.2661]], "relaxed_in": "r²SCAN", "starting_structure": "a calculated one from the Alexandria database"}, "values": {"band_gap_eV": 0.0}, "ground_state": {"method": "r²SCAN", "program": "dft", "energy_above_hull_meV_per_atom": 99, "band_gap_eV": 0.0, "magnetic_order": "ferromagnetic"}, "notes_on_the_results": {"notes": ["Neither spin has a gap at the Fermi level in HSE06."]}, "run_times": {"this_property": ["HSE06 single point with band energies (4 atoms, 405 k-points, bands at 11 k-points, spin-polarised): 19 s on 16 vCPUs (AMD EPYC).", "HSE06 single point (4 atoms, 405 k-points, spin-polarised): 20 s on 16 vCPUs (Intel Xeon).", "Together these used 10 vCPU-minutes."]}}